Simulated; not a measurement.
{"formula": "Hf5Ru4Zn", "space_group": "P4/mmm", "property": "optical response and colour of a metal", "method": {"name": "r²SCAN", "program": "dft", "known_error": "In our tests on 21 metals, its reflectance near 633 nm missed the measured one by 4 percentage points in the median, but by 19 to 28 in copper, TiN and AuAl₂, and in an earlier test by 38 in VN."}, "notes": ["The spectrum is that of independent particles, without local fields or spin–orbit coupling. The free electrons' damping isn't calculated, but taken as 0.1 eV. The transitions between bands are smeared by 0.1 eV, and their lifetimes, which would smooth peaks and dips, are left out.", "A reflectance is a flat surface's at normal incidence, and the colour is that of its mirror reflection in daylight. They and ε are means over polarisations. The film is free-standing and has that mean ε, and the sunlight is AM1.5G. The sphere is far smaller than the wavelength, and a value for a range is a mean over photon energy. The dip is the lowest clear local minimum from 390 to 750 nm, and its place is only rough.", "The lowest plasmon is taken as the first energy at which ε₁ rises through zero with an ε₂ under 2, or under 5 if that zero is sharp. The strongest peak of energy loss can lie far higher. Over 8 eV ε₁ often grazes zero, so the plasmon can be many eV wide, and another zero could have counted. Its energy hasn't been tested against measurement."], "structure": {"cell": {"a": 3.233, "c": 16.283}, "sites": [["Hf", "1a", 0, 0, 0], ["Hf", "2g", 0, 0, 0.1983], ["Hf", "2g", 0, 0, 0.3965], ["Ru", "2h", 0.5, 0.5, 0.0992], ["Ru", "2h", 0.5, 0.5, 0.2984], ["Zn", "1d", 0.5, 0.5, 0.5]], "relaxed_in": "r²SCAN", "starting_structure": "a calculated one from the Alexandria database"}, "values": {"unscreened_plasma_energy_of_free_electrons_eV": 2.6, "least_unscreened_plasma_energy_over_polarisations_eV": 1.91, "polarisation_of_plasmon_and_onset": "across c", "lowest_plasmon_eV": 13.23, "interband_onset_eV": null, "reflectance_percent": {"450 nm": 48, "550 nm": 52, "633 nm": 55, "650 nm": 55}, "permittivity_at_633_nm": {"ε1": 5.1, "ε2": 26}, "dip_in_reflectance": {"wavelength_nm": 420, "reflectance_percent": 45}, "interband_ε2": {"0.5 eV": 54, "0.75 eV": 38, "1 eV": 30, "1.25 eV": 24, "1.5 eV": 26, "2 eV": 25, "3 eV": 16, "5 eV": 14}, "colour_CIELAB": {"L*": 77, "a*": 1, "b*": 4, "C*": 4}, "sunlight_absorbed_by_an_opaque_piece_percent": 46, "daylight_through_a_10_nm_film_percent": 20, "width_of_hyperbolic_range_eV": 0.0, "absorption_of_a_small_sphere_in_water_um2_per_um3": {"400 to 700 nm": 12, "700 to 1350 nm": 4.0}, "mean_interband_ε2_from_800_to_2500_nm": 33}, "ground_state": {"method": "r²SCAN", "program": "dft", "energy_above_hull_meV_per_atom": 8, "magnetic_order": "none"}, "notes_on_the_results": {"notes": ["The free electrons' plasma energy is 2.60 eV (2.9 across c and 1.9 along c). The plasmon is given for light polarised across c, where the crystal conducts best. That polarisation's ε₁ first rises through zero at 0.73 eV, but with an ε₂ of 34 that is too damped to count as a plasmon. The lowest zero that is sharp, or has little loss, is the plasmon at 13.23 eV.", "For light polarised across c, the ε₂ of the transitions between bands is already over 1 at 0.3 eV, the lowest energy that is looked at, so no onset is given. A clear window, in which it stays under 1 just above the plasmon, is looked for only where the plasmon lies under 5 eV.", "The absorption of a small sphere of it in water has no strong, clear peak between 0.5 and 5 eV, but rises to 39 μm² per μm³ by 5 eV. The sphere's plasmon needs ε₁ near −3.5 and a small ε₂.", "From 0.3 eV, the lowest energy that is looked at, to 0.72 eV, ε₁ is negative for one polarisation and positive for another, and that is the widest of several such stretches. But to count as hyperbolic it has to be larger in size than ε₂ in both, and no such range is 0.05 eV wide. Within that stretch it comes nearest at 0.39 eV, where ε is −27 + 75i across c and 24 + 69i along c."]}, "run_times": {"this_property": ["r²SCAN single point with independent-particle optics (10 atoms, 507 k-points, 200 bands, k·p interpolation between the k-points): 2.4 min on 4 vCPUs (AMD EPYC)."]}}